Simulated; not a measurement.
{"formula": "Ba2AuGa4Ge3", "space_group": "P-4m2", "property": "relaxed structure and formation energy", "method": {"name": "r²SCAN", "program": "dft", "known_error": "On alloys and other crystals with few anions or none in our tests, it missed measured formation enthalpies by 0.05 eV per atom and volumes by 1.5% on average. Its competing phases and elements may have used any of our builds. Put on one zero, their energies agreed within 0.13 meV per atom in nine of ten, but about one magnetic run in fifty ended in another state."}, "notes": ["A learned potential took the relaxation's first steps, and DFT finished it. No distortion of lower symmetry was looked for, except any that an order of spins or orbitals brings, so the crystal may be unstable against one.", "The values with spin–orbit coupling rest on a further run, with no atom moved. All the others leave it out.", "The hull is built from a list of measured and predicted phases of these elements, in the same method. Most of those were relaxed by a learned potential and then loosely by DFT, which in a few left the potential's cell as it was.", "In our tests the cohesive energies of 22 transition metals missed by 0.4 eV per atom on average, and a compound carries its elements' errors in proportion.", "The states at the Fermi level are averaged over about 0.1 eV.", "A label such as Ga1 counts that element's sites, in the structure's order.", "The formation energy is relative to bcc Ba, fcc Au, α-Ga and diamond Ge.", "Our list of phases has no other structure of this formula, so none was compared."], "structure": {"cell": {"a": 4.7, "c": 10.367}, "sites": [["Ba", "2g", 0, 0.5, 0.2485], ["Au", "1a", 0, 0, 0], ["Ga", "1c", 0.5, 0.5, 0.5], ["Ga", "1d", 0, 0, 0.5], ["Ga", "2g", 0, 0.5, 0.8792], ["Ge", "1b", 0.5, 0.5, 0], ["Ge", "2g", 0, 0.5, 0.6246]], "relaxed_in": "r²SCAN", "before_relaxation": {"source": "a calculated one from the Alexandria database", "space_group": "P-4m2", "cell": {"a": 4.756, "c": 10.486}, "sites": [["Ba", "2g", 0, 0.5, 0.2484], ["Au", "1a", 0, 0, 0], ["Ga", "1c", 0.5, 0.5, 0.5], ["Ga", "1d", 0, 0, 0.5], ["Ga", "2g", 0, 0.5, 0.8797], ["Ge", "1b", 0.5, 0.5, 0], ["Ge", "2g", 0, 0.5, 0.6255]]}}, "values": {"formation_energy_eV_per_atom": -0.467, "energy_above_hull_meV_per_atom": 69, "cohesive_energy_eV_per_atom": 3.52, "band_gap_eV": 0.0, "states_at_fermi_level_per_eV_per_atom": 0.35, "unenhanced_sommerfeld_coefficient_mJ_per_K2_per_mol_of_atoms": 0.84, "density_g_per_cm3": 7.02, "volume_Å3_per_atom": 22.9, "magnetic_order": "none", "formation_energy_with_spin_orbit_eV_per_atom": -0.471, "band_gap_with_spin_orbit_eV": 0.0, "states_at_fermi_level_with_spin_orbit_per_eV_per_atom": 0.34, "dimensions_of_bonding": 3, "is_polar": false, "nearest_neighbours_Å": {"Ga–Ge": 2.64, "Au–Ga": 2.66, "Ba–Au": 3.49}, "neighbours": {"Ba": "2 Au at 3.49 Å, 6 Ge (2 at 3.49 and 4 at 3.57 Å) and 9 Ga (4 at 3.51, 4 at 3.58 and 1 at 3.83 Å) [1 more Ge at 3.90 Å]", "Au": "4 Ga at 2.66 Å, 4 Ge at 3.32 Å and 4 Ba at 3.49 Å", "Ga1 and Ga2": "4 Ge at 2.68 Å, 4 Ga at 3.32 Å and 4 Ba at 3.51 Å", "Ga3": "3 Ge (1 at 2.64 and 2 at 2.66 Å), 2 Au at 2.66 Å and 5 Ba (4 at 3.58 and 1 at 3.83 Å)", "Ge1": "4 Ga at 2.66 Å, 4 Au at 3.32 Å and 4 Ba at 3.49 Å", "Ge2": "5 Ga (1 at 2.64 and 4 at 2.68 Å) and 4 Ba at 3.57 Å [1 more Ba at 3.90 Å]"}, "lowest_mixture_of_other_formulas": [{"formula": "BaGa2Ge2", "space_group": "Pnma", "share_of_atoms": 0.5, "formation_energy_eV_per_atom": -0.49, "structure_is_by_analogy": true}, {"formula": "BaAuGa2Ge", "space_group": "I4mm", "share_of_atoms": 0.5, "formation_energy_eV_per_atom": -0.582, "structure_is_by_analogy": true}], "energy_above_that_mixture_meV_per_atom": 69}, "notes_on_the_results": {"notes": ["No moments survive from a start with parallel spins."]}, "run_times": {"relaxation_and_ground_state": ["The learned potential PET-MAD, first guess at the structure, which DFT may not use (10 atoms): 9 s on 4 vCPUs (AMD EPYC).", "r²SCAN single point, 4 runs (10 atoms): from 10 s (144 k-points, light settings) to 25 s (384 k-points) on 4 vCPUs (AMD EPYC), summing to 70 s.", "r²SCAN relaxation (10 atoms, 192 k-points, 5 steps): 12 s on 16 vCPUs (AMD EPYC).", "r²SCAN single point with band energies (10 atoms, 196 k-points, bands at 121 k-points): 16 s on 16 vCPUs (AMD EPYC).", "r²SCAN single point with density of states (10 atoms, 72 k-points, 576-point k-mesh for the density of states): 25 s on 4 vCPUs (AMD EPYC).", "r²SCAN+SOC single point with density of states (10 atoms, 72 k-points, 576-point k-mesh for the density of states): 31 s on 16 vCPUs (AMD EPYC).", "Together these used 23 vCPU-minutes."]}}